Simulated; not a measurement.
{"formula": "ZnCrTiS4", "space_group": "Imma", "property": "magnetic ordering temperature, exchange couplings and magnons", "method": {"name": "r²SCAN fit to collinear orders' energies, with a classical Monte Carlo", "program": "The DFT code and UppASD 6.0.2", "known_error": "On insulators in our tests, it came within a quarter of the measured ordering temperature for 8 of 17, and was mostly too high."}, "notes": ["These values belong to the calculated collinear order, which may well not be the real one, and another order would have others.", "The couplings are from the energies of collinear orders, with the relaxed crystal held. 14 runs were made, in cells of up to 28 atoms. The k-meshes have 72 to 144 points. The order's distortion, which is averaged out of the structure, is left out of these runs too. It lowers the calculated order, so the model can understate that order's stability and its ordering temperature.", "The Curie–Weiss temperature is much rougher than an ordering temperature, and can have the wrong sign where couplings compete.", "With the same couplings, quantum spins S would have mean-field and Curie–Weiss temperatures (S + 1)/S times as large as these classical ones.", "For Cr, Mn, Fe and Ni, r²SCAN's couplings are about 1.2 to 2.2 times too strong (judging by Alaei et al., arXiv:2504.15764). Classical spins order too low, which partly hides that in the temperature.", "The remaining notes are on the crystal's structure and ground state.", "r²SCAN can choose the wrong magnetic order, or give one to a crystal that really has none."], "caution": "Some of these results are doubtful; see the notes after them.", "structure": {"cell": {"a": 7.081, "b": 7.216, "c": 10.08}, "sites": [["Zn", "4e", 0, 0.25, 0.6279], ["Cr", "4a", 0, 0, 0], ["Ti", "4c", 0.25, 0.25, 0.25], ["S", "8h", 0, 0.012, 0.2405], ["S", "8i", 0.2301, 0.25, 0.0049]], "relaxed_in": "r²SCAN", "starting_structure": "a calculated one from the Alexandria database"}, "values": {"neel_temperature_K": null}, "ground_state": {"method": "r²SCAN", "program": "dft", "energy_above_hull_meV_per_atom": 35, "magnetic_order": "antiferromagnetic", "kind_of_order_is_decided_in_this_method": false}, "notes_on_the_results": {"notes": ["The fit is too poor for any of the figures below to be given as a value. Such a misfit comes from couplings of more than two spins, from orbitals that are filled differently in different orders, or from longer couplings than could be fitted.", "They are fitted to E = −Σ J e·e over pairs of unit vectors, so a positive J favours parallel spins. There are 6 couplings, out to 7.2 Å, which take in those of longer bonds. Of the couplings, 5 are too small to tell from none, and taken as none. The fit misses the energies by 2.1 meV per spin, where those energies span 23 meV per spin. The spins are Cr 2.0 μB, as their shares of the net moment when all are parallel. In this method it is a metal, whose couplings can reach much further than these cells show, so the fit is rougher than an insulator's.", "The chief couplings in meV, each with the first atom's number of such neighbours: Cr–Cr +9.3 (2 at 3.61 Å).", "All of one atom's couplings add up to: Cr +18.6 meV.", "In the model this order is stable against every small turn, so no spiral, canting or other order lies lower.", "In a classical Monte Carlo (UppASD) it orders at 1.7 K, against 72 K in mean field. Its couplings of over a twentieth of the strongest join the spins only into chains. The Monte Carlo's figure then rests on what little holds the order together, and on the shape of the sample that was simulated, so it isn't given as a value. Whether and where the real crystal orders would also depend on quantum fluctuations and on the anisotropy, which is left out. The Curie–Weiss temperature is +72 K.", "Magnons, by UppASD's linear spin-wave theory without anisotropy: their band is 37 meV wide, and a softer mode lies below the long waves, so no speed is given for them. The higher magnons would be broadened by the electrons' spin flips.", "The remaining notes are on the crystal's structure and ground state.", "The magnetic order is undecided, since the lowest states are too close to rank with confidence.", "In its magnetic order, a distortion strains the crystal by up to 0.3% and shifts atoms by up to 0.04 Å, which is averaged out in the structure that is given.", "Calculated moments can open a gap as narrow as this crystal's in one that is really a metal, as r²SCAN's do in TaSe₂, though a real gap may also be wider."]}, "run_times": {"this_property": ["r²SCAN single point, 14 runs (spin-polarised): from 12 s (14 atoms, 144 k-points) to 74 s (28 atoms, 81 k-points) on 16 vCPUs (AMD EPYC), summing to 7.8 min.", "UppASD, classical Heisenberg Monte Carlo temperature scan with the model's ground state and spin waves (4 spins and 4 couplings per cell, supercells of some thousands of spins): 19 s on 16 vCPUs (Intel Xeon).", "Together these used 2.2 vCPU-hours."]}}